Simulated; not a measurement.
{"film": "amorphous In₂O₃", "defect": "an oxygen vacancy", "method": "Plane-wave PAW DFT in VASP 6.6.1, with the potentials In_d, Ga_d_GW, Zn, O and H, at 450 eV, in a periodic amorphous cell of about 72 metal atoms, made self-consistent at the one k-point (¼, ¼, ¼). Each run begins with a rough one in PBEsol, which in a charged cell gives a BRMIX warning, as it starts from neutral atoms. Every run is a single point at a structure that r²SCAN relaxed in our DFT code, in a cell that a learned potential had quenched. A defect's structure is a minimum from a search about one site. It needn't be the lowest there, nor its charge the stable one. The cell has one defect for about 100 O, and a uniform background cancels any charge. Its O are matched to the perfect film's by the least movement, which also names any vacant site, and a distance from the defect is from the nearest of that site and its H. The O K edge is the absorption of X-rays by one O's 1s electron, in the dipole approximation, as the mean of three polarisations. The cell is made self-consistent, without spin, with a whole 1s electron or half of one taken from that O and from the cell, in the meta-GGA r²SCAN or LAK. With that density held, the empty levels are found at four special k-points. A line's energy is its level, plus the cost in total energy of the whole hole in the same functional, plus one constant for each method, which puts crystalline ZnO's highest peak at 537.6 eV, the median of seven published spectra, which span 1.1 eV. Lines are Gaussians, 1 eV wide at half height, and there are no vibrations or excitations of a second electron. Everything is for 528 to 548 eV. The edge is where the cross-section first reaches 0.25 Mb, the mean energy is weighted by it, and a peak is a maximum that stands out by 3% of the highest. An initial-state shift is the depth of r²SCAN's 1s level with no hole, less the mean in the perfect cell. For that, the levels of the half of the atoms that lie furthest from the defect are aligned with the perfect cell's. The O is the hydroxyl's, or at a vacancy the one within 4 Å whose level the vacancy changes most, up or down. It's compared with the O at the same site of the perfect film. A film's spectrum would be the mean over all its O. In, Ga and Zn count as bonded to O within 2.65, 2.35 and 2.5 Å, and to H within 2.45, 2.2 and 2.25, and H to O within 1.3.", "film's_making": "The film is modelled by 7 cubic, periodic and stoichiometric cells of 180 atoms, with no surface and no hydrogen of their own. A learned potential cooled each from a melt, at 30 K/ps from 1,900 to 700 K, at no pressure. Most compositions were cooled more slowly, but those like this one then tend to crystallise. 5 more of this film's cells were dropped for beginning to crystallise. r²SCAN relaxed the cells to zero pressure, though a cube keeps a shear stress of about 1 GPa, and aged them: it put a vacancy (neutral, and +2) or a proton at each O, or a hydride beside each metal atom, relaxed, undid that and relaxed again, and kept any form that was over 0.04 eV lower with no O–O or metal–metal bond. A wider search can still find lower ones. A sputtered or ALD film isn't made so, and its structure may differ.", "known_errors": "At three sites in r²SCAN with a whole hole, a 3×3×3 mesh in place of the four k-points changed the cross-section by 1% on average, and moved the edge and peaks by at most 0.1 eV, though a faint peak can come or go. No larger cell was tried, and no second code has repeated a spectrum.", "lab_check": "Six measured peaks of crystalline β-Ga₂O₃, In₂O₃ and Mg(OH)₂ were compared with our nearest ones. On the scale that we had fixed beforehand, from the highest peaks of ZnO and MgO, r²SCAN's with a whole hole were 1.0 eV off on average, or 30% of the peaks' spacing, which misses our bar of 15%. That matched different peaks of MgO, so after seeing the spectra we set the scale here on ZnO alone. On it the miss is 0.5 eV (15%) with a whole hole in either functional, which is no fresh test. Half a hole does as well on the oxides, but gives no separate first peak in the hydroxide. The heights weren't checked, and we found no measured spectrum of a film like these or of a defect.", "series": "O K edges: oxygen vacancies in amorphous In₂O₃", "cell": {"name": "cell 1, site 159", "atoms_with_no_defect": "In72 O108", "side_Å": 13.46, "film's_density_g/cm³": 6.77}, "charge": "0", "metals_about_the_vacant_site_in_the_perfect_film": "In3", "atoms_within_4_Å_of_the_defect_or_described_below,_by_their_numbers_in_this_cell,_xyz_in_Å": "the vacant site: 0.00 0.00 0.00; In 59: -0.90 0.40 -1.40; In 56: 1.94 0.74 -0.24; In 52: -0.73 -2.08 0.76; O 149: 0.33 -1.16 2.28; O 85: -2.01 -1.77 -0.85; O 76: 1.50 1.57 2.01; O 109: 1.55 0.85 -2.48; O 92: 2.81 -1.20 -0.21; In 47: -0.02 0.66 3.28; O 88: -2.98 0.99 -1.23; O 170: 1.81 2.85 -0.61; O 83: -0.91 -0.06 -3.50; O 128: -1.10 2.82 -2.10; O 154: -0.88 3.52 0.63; O 116: 0.43 -2.53 -2.70; O 136: 0.29 -3.80 0.25; In 16: 1.03 3.55 1.44", "about_this_form": ["This form is a minimum in r²SCAN, but not in HSE06. Relaxing it in HSE06 in our DFT code led to another structure, with a move of 0.8 Å. All values here, HSE06's included, are at r²SCAN's structure.", "In r²SCAN this form's highest filled level lies over the conduction edge or within 0.3 eV of it, so in a larger cell the band may take its electrons."], "O": "atom 149", "is": "the most changed O within 4 Å", "neighbours_(and_how_many_O_each_metal_has)": "In at 2.07 Å (4 O), In at 2.11 Å (5 O), In at 2.16 Å (6 O)", "from_the_defect_Å": 2.58, "in_the_perfect_film": "In at 2.09 Å (5 O), In at 2.09 Å (6 O), In at 2.11 Å (5 O)", "moved_from_there_Å": 0.19, "initial-state_shift_in_r²SCAN_eV": -0.04, "of_which_the_change_from_the_perfect_film_eV": 0.56, "absorption_in_the_perfect_film": {"cross-section_in_Mb_at_every_0.5_eV_from_528_eV": {"r²SCAN, whole hole": "0.00 0.00 0.00 0.01 0.03 0.09 0.23 0.42 0.62 0.81 0.87 0.84 0.64 0.43 0.39 0.43 0.51 0.56 0.65 0.82 0.86 0.79 0.70 0.65 0.66 0.64 0.61 0.58 0.51 0.43 0.40 0.37 0.32 0.29 0.31 0.29 0.26 0.24 0.23 0.24 0.26", "r²SCAN, half a hole": "0.00 0.00 0.01 0.03 0.08 0.16 0.28 0.42 0.59 0.75 0.96 1.00 0.73 0.51 0.46 0.50 0.54 0.59 0.74 0.86 0.91 0.88 0.84 0.89 0.91 0.82 0.77 0.73 0.61 0.54 0.51 0.45 0.40 0.40 0.38 0.34 0.30 0.27 0.27 0.28 0.31", "LAK, whole hole": "0.00 0.00 0.00 0.01 0.04 0.11 0.26 0.43 0.61 0.77 0.83 0.80 0.61 0.43 0.41 0.44 0.49 0.54 0.64 0.81 0.85 0.76 0.66 0.62 0.63 0.63 0.59 0.55 0.50 0.42 0.39 0.36 0.31 0.29 0.29 0.28 0.26 0.23 0.23 0.24 0.26"}, "peaks_in_eV_(and_Mb)": {"r²SCAN, whole hole": "533.1 (0.87), 537.8 (0.86)", "r²SCAN, half a hole": "533.3 (1.03), 538.0 (0.91), 539.8 (0.92)", "LAK, whole hole": "533.2 (0.83), 537.8 (0.86)"}, "edge_eV": {"r²SCAN, whole hole": 531.07, "r²SCAN, half a hole": 530.87, "LAK, whole hole": 530.98}, "mean_energy_eV": {"r²SCAN, whole hole": 538.22, "r²SCAN, half a hole": 538.41, "LAK, whole hole": 538.2}}, "absorption_with_the_defect": {"cross-section_in_Mb_at_every_0.5_eV_from_528_eV": {"r²SCAN, whole hole": "0.00 0.00 0.00 0.01 0.04 0.11 0.29 0.53 0.72 0.88 0.88 0.77 0.62 0.48 0.45 0.46 0.46 0.53 0.64 0.78 0.83 0.73 0.63 0.59 0.59 0.59 0.57 0.56 0.51 0.39 0.33 0.33 0.30 0.27 0.26 0.27 0.27 0.26 0.27 0.27 0.28", "r²SCAN, half a hole": "0.00 0.00 0.01 0.04 0.09 0.20 0.39 0.57 0.73 0.86 0.96 0.95 0.74 0.58 0.55 0.51 0.53 0.60 0.74 0.89 0.90 0.84 0.77 0.78 0.80 0.76 0.74 0.72 0.59 0.47 0.44 0.40 0.34 0.32 0.32 0.31 0.30 0.30 0.30 0.30 0.32", "LAK, whole hole": "0.00 0.00 0.00 0.01 0.04 0.13 0.32 0.55 0.72 0.84 0.83 0.73 0.60 0.48 0.46 0.46 0.45 0.53 0.63 0.77 0.82 0.71 0.61 0.56 0.57 0.57 0.55 0.54 0.50 0.39 0.32 0.32 0.30 0.26 0.26 0.27 0.26 0.26 0.27 0.28 0.28"}, "peaks_in_eV_(and_Mb)": {"r²SCAN, whole hole": "532.7 (0.90), 537.8 (0.84)", "r²SCAN, half a hole": "533.2 (0.98), 537.7 (0.91), 539.9 (0.80)", "LAK, whole hole": "532.6 (0.85), 537.8 (0.83)"}, "edge_eV": {"r²SCAN, whole hole": 530.91, "r²SCAN, half a hole": 530.65, "LAK, whole hole": 530.85}, "mean_energy_eV": {"r²SCAN, whole hole": 538.04, "r²SCAN, half a hole": 538.1, "LAK, whole hole": 538.02}}, "change_from_the_perfect_film_eV": {"edge": {"r²SCAN, whole hole": -0.15, "r²SCAN, half a hole": -0.22, "LAK, whole hole": -0.13}, "mean energy": {"r²SCAN, whole hole": -0.18, "r²SCAN, half a hole": -0.31, "LAK, whole hole": -0.18}}, "run_times": ["r²SCAN ground state, with core levels and field gradients, in VASP, 2 runs (179 to 180 atoms): 429 to 620 s each on 16 vCPUs (AMD EPYC, Intel Xeon).", "r²SCAN single point with a core hole, and its absorption at that density, in VASP, 2 runs (179 to 180 atoms): 1,444 to 1,849 s each on 16 vCPUs (AMD EPYC, Intel Xeon).", "r²SCAN single point with half a core hole, and its absorption at that density, in VASP, 2 runs (179 to 180 atoms): 2,306 to 2,678 s each on 16 vCPUs (AMD EPYC).", "LAK single point with a core hole, and its absorption at that density, in VASP, 2 runs (179 to 180 atoms): 1,468 to 1,970 s each on 16 vCPUs (AMD EPYC, Intel Xeon).", "LAK ground state, with core levels and field gradients, in VASP, 2 runs (179 to 180 atoms): 543 to 4,996 s each on 16 vCPUs (AMD EPYC)."]}